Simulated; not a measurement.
{"formula": "Pd2Pt5P2", "space_group": "P-1", "property": "relaxed structure and formation energy", "method": {"name": "r²SCAN", "program": "our DFT code", "known_error": "On compounds other than oxides and halides in our tests, it missed measured formation enthalpies by 0.06 eV per atom and volumes by 1.6% on average. Its competing phases and elements may have used any of our builds. Put on one zero, their energies agreed within 0.13 meV per atom in nine of ten, but about one magnetic run in fifty ended in another state."}, "notes": ["A learned potential took the relaxation's first steps, and DFT finished it. No distortion of lower symmetry was looked for, except any that an order of spins or orbitals brings, so the crystal may be unstable against one.", "The values with spin–orbit coupling rest on a further run, with no atom moved. All the others leave it out. In our tests on six compounds, our DFT code and VASP differed by 0.01 eV per atom on average in the coupling's effect on the formation energy.", "The hull is built from a list of measured and predicted phases of these elements, in the same method. Most of those were relaxed by a learned potential and then loosely by DFT, which in a few left the potential's cell as it was.", "In our tests the cohesive energies of 22 transition metals missed by 0.4 eV per atom on average, and a compound carries its elements' errors in proportion.", "The states at the Fermi level are averaged over about 0.1 eV.", "A label such as Pt1 counts that element's sites, in the structure's order.", "The formation energy is relative to fcc Pd (ferromagnetic in r²SCAN, unlike the real metal; the moments lower that metal by about 10 meV per Pd atom), fcc Pt and black P (measured enthalpies usually start from red P or else from white P, which lies higher).", "Our list of phases has no other structure of this formula, so none was compared."], "structure": {"cell": {"a": 5.16, "b": 5.159, "c": 5.783, "alpha": 95.37, "beta": 107.49, "gamma": 107.64}, "sites": [["Pd", "2i", 0.4867, 0.7705, 0.6007], ["Pt", "1a", 0, 0, 0], ["Pt", "2i", 0.0964, 0.2646, 0.6271], ["Pt", "2i", 0.3774, 0.7103, 0.0532], ["P", "2i", 0.1179, 0.4277, 0.2579]], "relaxed_in": "r²SCAN", "before_relaxation": {"source": "a calculated one from the Alexandria database", "space_group": "P-1", "cell": {"a": 5.17, "b": 5.216, "c": 5.849, "alpha": 94.73, "beta": 106.9, "gamma": 109.34}, "sites": [["Pd", "2i", 0.4966, 0.7705, 0.5969], ["Pt", "1a", 0, 0, 0], ["Pt", "2i", 0.0871, 0.2663, 0.6249], ["Pt", "2i", 0.3858, 0.716, 0.0523], ["P", "2i", 0.1154, 0.4259, 0.2534]]}}, "values": {"formation_energy_eV_per_atom": -0.3, "energy_above_hull_meV_per_atom": 84, "cohesive_energy_eV_per_atom": 5.12, "band_gap_eV": 0.0, "states_at_fermi_level_per_eV_per_atom": 0.48, "unenhanced_sommerfeld_coefficient_mJ_per_K2_per_mol_of_atoms": 1.13, "density_g_per_cm3": 15.15, "volume_Å3_per_atom": 15.22, "magnetic_order": "none", "formation_energy_with_spin_orbit_eV_per_atom": -0.271, "band_gap_with_spin_orbit_eV": 0.0, "states_at_fermi_level_with_spin_orbit_per_eV_per_atom": 0.5, "dimensions_of_bonding": 3, "is_polar": false, "nearest_neighbours_Å": {"Pt–P": 2.33, "Pd–P": 2.39}, "neighbours": {"Pd": "2 P at 2.39 and 2.51 Å, 2 Pd at 2.72 and 2.98 Å and 7 Pt at 2.77 to 3.01 Å [1 more P at 3.35 Å]", "Pt1": "2 P at 2.34 Å (180° apart), 4 Pt (2 at 2.75 and 2 at 2.76 Å) and 2 Pd at 2.77 Å", "Pt2": "2 P at 2.34 and 2.39 Å (95° apart), 4 Pt at 2.71 to 2.87 Å and 3 Pd (1 at 2.82, 1 at 2.84 and 1 at 2.88 Å)", "Pt3": "2 P at 2.33 and 2.48 Å (81° apart), 4 Pt at 2.74 to 2.93 Å and 3 Pd (1 at 2.86, 1 at 2.95 and 1 at 3.01 Å)", "P": "5 Pt at 2.33 to 2.48 Å and 2 Pd at 2.39 and 2.51 Å [distorted PPt₅Pd₂ pentagonal bipyramid]"}, "lowest_mixture_of_other_formulas": [{"formula": "Pt5P2", "space_group": "C2/c", "share_of_atoms": 0.518, "formation_energy_eV_per_atom": -0.445, "structure_is_from": "the Materials Project"}, {"formula": "Pd3PtP", "space_group": "C2/m", "share_of_atoms": 0.37, "formation_energy_eV_per_atom": -0.413, "structure_is_from": "Alexandria"}, {"formula": "Pt", "share_of_atoms": 0.111}], "energy_above_that_mixture_meV_per_atom": 84}, "notes_on_the_results": {"notes": ["No lower state came from starting with parallel spins."]}, "run_times": {"relaxation_and_ground_state": ["The learned potential PET-MAD, first guess at the structure, which DFT may not use (9 atoms): 11 s on 4 vCPUs (Intel Xeon).", "Our DFT code, r²SCAN single point, 2 runs (9 atoms): 17 s (72 k-points, spin-polarised) and 21 s (245 k-points, light settings) on 4 vCPUs (Intel Xeon).", "Our DFT code, r²SCAN single point, 3 runs (9 atoms): from 14 s (245 k-points, spin-polarised, light settings) to 45 s (700 k-points) on 16 vCPUs (Intel Xeon), summing to 78 s.", "Our DFT code, r²SCAN relaxation (9 atoms, 288 k-points, 8 steps): 29 s on 16 vCPUs (Intel Xeon).", "Our DFT code, r²SCAN single point with band energies (9 atoms, 336 k-points, bands at 804 k-points): 26 s on 16 vCPUs (Intel Xeon).", "Our DFT code, r²SCAN single point with density of states (9 atoms, 160 k-points, 1,280-point k-mesh for the density of states): 20 s on 16 vCPUs (Intel Xeon).", "Our DFT code, r²SCAN+SOC single point with density of states (9 atoms, 160 k-points, 1,280-point k-mesh for the density of states): 54 s on 16 vCPUs (AMD EPYC).", "Together these used 58 vCPU-minutes."]}}